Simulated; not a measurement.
{"formula": "SrY2GeN4", "space_group": "Cmcm", "property": "lattice thermal conductivity", "of": {"temperature_K": 300}, "method": {"name": "harmonic phonons by finite displacements in r²SCAN", "program": "Our DFT code for the forces and phonopy 4.13 for the interpolation, with our own scripts for the force constants and sums", "known_error": "In our tests of r²SCAN, 11 of 136 crystals with a measured structure had an imaginary mode, and in 7 crystals whose lowest mode was at 20i to 73i cm⁻¹, VASP's lay within 9 cm⁻¹ of it."}, "notes": ["Wavevectors q are in the reciprocal axes of the conventional cell.", "The remaining notes are on the crystal's structure and ground state.", "The gap in r²SCAN is typically 20 to 30% too narrow, by our tests."], "values": {"conductivity_W_per_m_K": null}, "structure": {"cell": {"a": 3.396, "b": 11.894, "c": 11.767}, "sites": [["Sr", "4c", 0, 0.095, 0.25], ["Y", "8f", 0, 0.3698, 0.0391], ["Ge", "4c", 0, 0.8237, 0.25], ["N", "4a", 0, 0, 0], ["N", "4c", 0, 0.4149, 0.25], ["N", "8f", 0, 0.2606, 0.621]], "relaxed_in": "r²SCAN", "starting_structure": "a calculated one from the Alexandria database"}, "ground_state": {"method": "r²SCAN", "program": "our DFT code", "energy_above_hull_meV_per_atom": 68, "magnetic_order": "none"}, "notes_on_the_results": {"notes": ["No conductivity was calculated, since the Boltzmann equation needs every phonon to be real.", "There are imaginary modes at 1 of the 6 wavevectors that were calculated. The lowest calculated mode is 12i cm⁻¹ at q = (1/2, 1/2, 0). It has 88% of its kinetic energy on Sr and 12% on N, and moves the atoms mostly along c. Sr moves furthest. So the crystal would probably distort at 0 K, unless zero-point motion prevents it. Heat can make such a structure stable, which harmonic phonons can't show."]}, "run_times": {"this_property": ["Our DFT code, r²SCAN single point (16 atoms, 96 k-points): 20 s on 4 vCPUs (AMD EPYC).", "Our DFT code, r²SCAN single point, 70 runs: from 7 s (16 atoms, 96 k-points) to 27 s (32 atoms, 48 k-points) on 16 vCPUs, summing to 22 min.", "Our DFT code, r²SCAN DFPT permittivity and Born charges with their ground state (16 atoms, 96 k-points, further k-points of its own for the field's response): 57 s on 16 vCPUs (AMD EPYC).", "phonopy, phonon spectrum and thermal properties from given force constants (16 atoms): 4 s on 4 vCPUs (AMD EPYC).", "phonopy, phonon density of states from given force constants (16 atoms): 2 s on 4 vCPUs (AMD EPYC).", "Together these used 6.1 vCPU-hours."]}}